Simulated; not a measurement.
{"formula": "Y6SnSi2Te3", "space_group": "C2/m", "property": "plasma frequency and Fermi velocity", "method": {"name": "r²SCAN+rVV10", "program": "The DFT code and BoltzTraP2 26.3.1", "known_error": "In our tests on 28 metals, its plasma frequencies missed the measured ones by 13% in the median and were mostly too high, most of all in the magnets Fe and FeSn, at 1.7 and 2.6 times the measured."}, "notes": ["BoltzTraP2 interpolated the bands from 1352 irreducible k-points. The sums over the Fermi surface are at 300 K, without spin–orbit coupling. The plasma frequency is Drude's, unscreened. All electrons are taken to have one mean free path λ, which isn't calculated. Correlations that make electrons heavier are left out."], "values": {"plasma_frequency_eV": 1.78, "rms_fermi_velocity_1e5_m_per_s": 4.98, "resistivity_times_mean_free_path_1e-16_ohm_m2": 81.5, "lowest_plasma_frequency_eV": 1.64, "highest_plasma_frequency_eV": 1.97, "resistivity_times_mean_free_path_along_best_axis_1e-16_ohm_m2": 69.8, "resistivity_times_mean_free_path_along_worst_axis_1e-16_ohm_m2": 91.7}, "structure": {"cell": {"a": 18.833, "b": 4.255, "c": 8.687, "beta": 104.2}, "sites": [["Y", "4i", 0.166, 0, 0.1073], ["Y", "4i", 0.1746, 0, 0.5664], ["Y", "4i", 0.4907, 0, 0.7515], ["Sn", "2a", 0, 0, 0], ["Si", "4i", 0.3323, 0, 0.6642], ["Te", "2c", 0, 0, 0.5], ["Te", "4i", 0.3353, 0, 0.1674]], "relaxed_in": "r²SCAN+rVV10", "starting_structure": "a calculated one from the Alexandria database"}, "ground_state": {"method": "r²SCAN+rVV10", "program": "dft", "energy_above_hull_meV_per_atom": 25, "magnetic_order": "none"}, "notes_on_the_results": {"notes": ["The plasma frequency is 1.97 eV at 17° from the normal to the bc plane, 1.71 along b and 1.64 at 17° from c, with a root mean square of 1.78. On their own k-mesh, these sums have 0.14 states per eV and atom at the Fermi level.", "The resistivity times λ is 69.8 × 10⁻¹⁶ Ω m² at 18° from the normal to the bc plane, 86.3 along b and 91.7 at 18° from c, with a harmonic mean of 81.5."]}, "run_times": {"this_property": ["r²SCAN+rVV10 single point with band energies, 7 runs (12 atoms, 135 k-points): from 16 s (bands at 69 k-points) to 57 s (bands at 1,352 k-points) on 16 vCPUs (AMD EPYC), summing to 3.1 min.", "BoltzTraP2, band interpolation and Boltzmann transport, 4 runs (12 atoms, 6 bands): from 3 s (69 irreducible k-points) to 9 s (1,352 irreducible k-points) on 4 vCPUs (AMD EPYC), summing to 18 s.", "Together these used 51 vCPU-minutes."]}}